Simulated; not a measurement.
{"formula": "NaPuF5", "space_group": "P-1", "property": "relaxed structure and formation energy", "method": {"name": "r²SCAN+U (U = 1 eV on Pu)", "program": "dft", "known_error": "On 18 oxides and halides of Np and Pu in our tests, each left out of the fit of its elements' energies, it missed measured formation enthalpies by 0.04 eV per atom on average, but, partly against estimated enthalpies, it put some halides 0.05 to 0.27 too low."}, "notes": ["A learned potential took the relaxation's first steps, and DFT finished it. No distortion of lower symmetry was looked for, except any that an order of spins or orbitals brings, so the crystal may be unstable against one.", "The values with spin–orbit coupling rest on a further run, with no atom moved and the spins started along c. All the others leave it out.", "The hull is built from a list of measured and predicted phases of these elements, in the same method. Most of those were relaxed by a learned potential and then loosely by DFT, which in a few left the potential's cell as it was.", "The energies of the metals with a U, and of O₂, F₂ and Cl₂, each have a shift that is fitted to measured formation enthalpies.", "The density takes Pu's mass number as 244.", "A label such as Pu1 counts that element's sites, in the structure's order.", "The formation energy is relative to bcc Na, Pu's fitted energy and F₂'s fitted energy.", "Our list of phases has no other structure of this formula, so none was compared.", "The moments on plutonium are the spins alone, without the orbital moment, which opposes the spin and is usually as large or larger. The real moments on plutonium, and their order, may be quite different, or they may vanish.", "Plutonium has no stable isotope, so this crystal is radioactive.", "The formation energy isn't corrected for spin–orbit coupling.", "In our tests on NpO₂ and PuO₂, the gap in r²SCAN+U was 0.9 to 1.4 eV too narrow (against the measured gaps in McCleskey et al., J. Appl. Phys. 113, 013515, 2013).", "r²SCAN+U can choose the wrong magnetic order, or give one to a crystal that really has none."], "caution": "Some of these results are doubtful; see the notes after them.", "structure": {"cell": {"a": 3.975, "b": 5.447, "c": 10.217, "alpha": 117.39, "beta": 93.54, "gamma": 91.23}, "sites": [["Na", "2i", 0.56, 0.1943, 0.7211], ["Pu", "1a", 0, 0, 0], ["Pu", "1g", 0, 0.5, 0.5], ["F", "2i", -0.0045, 0.8495, 0.7387], ["F", "2i", 0.049, 0.2754, 0.6255], ["F", "2i", 0.4874, 0.9068, 0.088], ["F", "2i", 0.1304, 0.4281, 0.1076], ["F", "2i", 0.4941, 0.7474, 0.5415]], "relaxed_in": "r²SCAN+U (U = 1 eV on Pu)", "before_relaxation": {"source": "a calculated one from the Alexandria database", "space_group": "P-1", "cell": {"a": 5.909, "b": 6.138, "c": 8.316, "alpha": 107.47, "beta": 96.88, "gamma": 106.29}, "sites": [["Na", "2i", 0.4954, 0.2925, 0.7884], ["Pu", "1a", 0, 0, 0], ["Pu", "1g", 0, 0.5, 0.5], ["F", "2i", 0.0865, 0.8317, 0.7429], ["F", "2i", 0.181, 0.344, 0.6429], ["F", "2i", 0.2608, 0.8908, 0.1206], ["F", "2i", 0.2842, 0.3216, 0.0217], ["F", "2i", 0.3206, 0.663, 0.4323]]}}, "values": {"formation_energy_eV_per_atom": -3.621, "energy_above_hull_meV_per_atom": 61, "band_gap_eV": 1.9, "gap_is_direct": false, "least_direct_gap_eV": 2.04, "density_g_per_cm3": 6.14, "volume_Å3_per_atom": 13.98, "magnetic_order": "ferromagnetic", "kind_of_order_is_decided_in_this_method": false, "net_moment_μB_per_formula_unit": 4.0, "band_gap_with_spin_orbit_eV": 1.85, "dimensions_of_bonding": 3, "is_polar": false, "nearest_neighbours_Å": {"Pu–F": 2.11, "Na–F": 2.26}, "neighbours": {"Na": "8 F (5 at 2.26 to 2.35 and 3 at 2.64 to 2.96 Å) [1 more F at 3.51 Å]", "Pu1 and Pu2": "8 F at 2.11 to 2.41 Å", "F1": "2 Pu at 2.30 and 2.40 Å and 2 Na at 2.64 and 2.96 Å", "F2": "1 Pu at 2.15 Å and 2 Na at 2.34 and 2.35 Å", "F3": "2 Pu at 2.25 and 2.41 Å and 1 Na at 2.27 Å", "F4": "1 Pu at 2.11 Å and 1 Na at 2.26 Å", "F5": "2 Pu at 2.26 and 2.39 Å and 2 Na at 2.27 and 2.84 Å"}, "shortest_distances_of_other_pairs_Å": {"Na–Pu": 3.81, "Na–Na": 3.98, "Pu–Pu": 3.98}, "lowest_mixture_of_other_formulas": [{"formula": "NaPu2F9", "space_group": "Cc", "share_of_atoms": 0.571, "formation_energy_eV_per_atom": -3.778, "structure_is_by_analogy": true}, {"formula": "Na2PuF6", "space_group": "P-3", "share_of_atoms": 0.429, "formation_energy_eV_per_atom": -3.555, "structure_is_by_analogy": true}], "energy_above_that_mixture_meV_per_atom": 61}, "notes_on_the_results": {"notes": ["The crystal's relaxation moved far from the starting structure.", "Through its 8 F, Na shares edges with 3 Na and 6 Pu, and a corner with 1 Pu. Through its 8 F, Pu1 shares edges with 4 Na and 2 Pu, and corners with 2 Na and 2 Pu. Through its 8 F, Pu2 shares edges with 8 Na and 2 Pu, and corners with 2 Pu.", "The magnetic order is undecided, since the lowest states are too close to rank with confidence.", "The magnetic order is in doubt, since the runs that ranked the orders may have filled the orbitals differently.", "Occupations of the f shells' natural orbitals, out of 1 for each spin, with U = 1 eV on Pu: Pu2, majority 0.99 × 4, 0.16, 0.08, 0.06 and minority 0.13, 0.07, 0.06, 0.04 × 2, 0.03, 0.02; Pu1, majority 0.99 × 4, 0.17, 0.11, 0.05 and minority 0.14, 0.09, 0.05 × 2, 0.03, 0.02 × 2. These 5f orbitals are found without spin–orbit coupling, which would mix them, so the real states are combinations of them.", "The electrons with a U may settle in several states, and this is the lowest that a search found in this cell.", "The band gap is indirect, from Γ to the zone-boundary point k = (0.5, 0, 0). Both edges of the gap belong to the majority spin. The least direct gap within one spin lies at Γ. Here k is in the reciprocal axes of the conventional cell."]}, "run_times": {"relaxation_and_ground_state": ["The learned potential PET-OMat, first guess at the structure, which DFT may not use (14 atoms): 10 s on 4 vCPUs (Intel Xeon).", "r²SCAN+U single point, 25 runs (spin-polarised): from 41 s (14 atoms, 45 k-points) to 12 min (56 atoms, 12 k-points, light settings) on 16 vCPUs, summing to 1.9 h.", "r²SCAN+U single point, 6 runs (14 atoms, spin-polarised, light settings): from 40 s (30 k-points) to 7.9 min (48 k-points) on 4 vCPUs (Intel Xeon), summing to 27 min.", "r²SCAN+U single point, 5 runs (spin-polarised): from 9.4 min (28 atoms, 100 k-points) to 36 min (56 atoms, 50 k-points) on 32 vCPUs (Intel Xeon), summing to 99 min.", "r²SCAN+U search for the lowest filling of the orbitals, 2 runs (14 atoms, spin-polarised, light settings): 4.2 min (18 k-points) and 13 min (12 k-points) on 4 vCPUs (Intel Xeon).", "r²SCAN+U relaxation, unconverged (14 atoms, 45 k-points, spin-polarised, 40 steps): 20 min on 16 vCPUs (Intel Xeon).", "r²SCAN+U relaxation, 3 runs (spin-polarised): from 3.5 min (14 atoms, 48 k-points, 2 steps) to 8.4 min (28 atoms, 24 k-points, 2 steps) on 16 vCPUs (Intel Xeon), summing to 16 min.", "r²SCAN+U relaxation (56 atoms, 16 k-points, spin-polarised, 2 steps): 18 min on 32 vCPUs (Intel Xeon).", "r²SCAN+U relaxation, with its SCF unconverged, 3 runs (spin-polarised): from 70 s (14 atoms, 48 k-points) to 12 min (56 atoms, 16 k-points) on 16 vCPUs, summing to 15 min.", "r²SCAN+U single point, with its SCF unconverged (56 atoms, 50 k-points, spin-polarised): 23 min on 16 vCPUs (Intel Xeon).", "r²SCAN+U single point with band energies, 2 runs (14 atoms, 200 k-points, spin-polarised): 34 s (bands at 23 k-points) and 93 s (bands at 180 k-points) on 16 vCPUs.", "r²SCAN+U single point with band energies (14 atoms, 36 k-points, bands at 15 k-points, spin-polarised): 83 s on 4 vCPUs (Intel Xeon).", "r²SCAN+U+SOC single point with band energies (14 atoms, 36 k-points, bands at 15 k-points): 4.2 min on 16 vCPUs (Intel Xeon).", "Together these used 117 vCPU-hours."]}}